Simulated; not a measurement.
{"formula": "Cu2RuO5", "space_group": "P4mm", "property": "vacancy", "of": {"defect": "Cu vacancy", "charge": 0}, "method": {"name": "r²SCAN+rVV10 supercell, relaxed in a fixed cell", "program": "dft", "known_error": "In 25 pure metals the vacancy's energy was 0.3 eV from the measured one on average and up to 1.1 eV off, and five vacancies other than O's in compounds with a gap were 0.2 to 1.1 eV too low; no alloy or metallic compound was checked, and of magnetic compounds only two oxides, whose O vacancies were 0.3 and 0.9 eV too high."}, "notes": ["Only the neutral defect was calculated, though in a crystal with a gap a charged one may cost less.", "The remaining notes are on the crystal's structure and ground state.", "r²SCAN binds monovalent Cu in oxides too weakly against divalent Cu and the metal, by about 0.1 eV for each Cu atom in our test against measurement. So it makes Cu₂O unstable against CuO and Cu, though the real one is stable.", "Without a U, the gap in r²SCAN+rVV10 of a compound with moments on an open d shell can be several times too narrow.", "r²SCAN+rVV10 can choose the wrong magnetic order, or give one to a crystal that really has none."], "caution": "Some of these results are doubtful; see the notes after them.", "structure": {"cell": {"a": 5.375, "c": 4.867}, "sites": [["Cu", "2c", 0.5, 0, 0], ["Ru", "1a", 0, 0, 0.1896], ["O", "1a", 0, 0, 0.5296], ["O", "4d", 0.2285, 0.2285, 0.0364]], "relaxed_in": "r²SCAN+rVV10", "starting_structure": "a calculated one from the Alexandria database"}, "values": {"formation_energy_with_its_atom_put_in_its_element_eV": null, "element_as": null, "change_of_net_moment_muB": null}, "ground_state": {"method": "r²SCAN+rVV10", "program": "dft", "energy_above_hull_meV_per_atom": 179, "magnetic_order": "antiferromagnetic"}, "notes_on_the_results": {"notes": ["Another defect let the crystal relax to a form that is 14 meV per atom lower, so the crystal is unstable at 0 K, and these numbers are for the undistorted form.", "Its energy isn't settled. Of the 37 atoms over 5.1 Å away, it moves 2 by more than the 0.5 Å that is allowed. The largest such move is O's 0.52 Å, so the supercell may be too small for it, or the crystal unstable. In a supercell of 64 atoms that repeats every 10.7 Å, the calculation gave 2.12 eV for the vacancy on Cu, against fcc Cu (space group Fm-3m). The cell's net moment changed by 1.00 μB. A lone vacancy's energy in this crystal may be very different, so nothing here counts as a value. A learned potential (PET-OMat) gave DFT its first guess. Six further starting structures for DFT had a new bond between two of the vacancy's anions. Those gave no clearly lower form.", "The remaining notes are on the crystal's structure and ground state.", "The crystal's relaxation began in space group Cm with 8 atoms in the primitive cell, and ended within 0.03 Å of the higher symmetry of space group P4mm."]}, "run_times": {"this_property": ["The learned potential PET-OMat, relaxations of a supercell with a vacancy (63 atoms, 2 defect positions): 2.7 min on 16 vCPUs (AMD EPYC).", "r²SCAN+rVV10 relaxation in a fixed cell, 11 runs (12 k-points, spin-polarised): from 1.8 min (63 atoms, 9 steps) to 13 min (63 atoms, 22 steps) on 16 vCPUs, summing to 56 min.", "r²SCAN+rVV10 single point, 11 runs (spin-polarised): from 9 s (8 atoms, 96 k-points) to 6.1 min (63 atoms, 48 k-points) on 16 vCPUs (Intel Xeon), summing to 26 min.", "Together these used 23 vCPU-hours.", "Its runs, timed or not, include those on the perfect crystal, but not any shared ones behind its element's energy."]}}